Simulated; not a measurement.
{"formula": "SrSiO3", "space_group": "P-1", "property": "point defect", "of": {"defect": "Li on Sr's site", "site": ["Sr", "2i", 0.4127, 0.7704, 0.349]}, "method": {"name": "r²SCAN supercell at one k-point, searched from several starting structures in PBEsol, corrected for its size, and set against HSE06's band edges", "program": "VASP 6.6.1, with our DFT code for the band edges and the permittivity, and pydefect 0.10.1 for the correction", "known_error": "Twenty-four acceptors' levels were 0.26 eV from measured ones on average, and mostly too deep, and localised holes were up to 0.8 eV too deep; formation energies were 0.5 eV off for Schottky and Frenkel pairs, nearly all in halides, and a like calculation of neutral oxygen vacancies was 0.8 eV off."}, "notes": ["The remaining notes are on the crystal's structure and ground state.", "A real form can lie above another if it is made at high pressure or temperature. DFT can also misrank two forms, as r²SCAN puts rutile above anatase, and hcp Co above bcc.", "The gap in r²SCAN is typically 20 to 30% too narrow, by our tests."], "caution": "Some of these results are doubtful; see the notes after them.", "structure": {"cell": {"a": 6.944, "b": 6.957, "c": 9.705, "alpha": 69.54, "beta": 83.24, "gamma": 75.49}, "sites": [["Sr", "2i", 0.0789, 0.4124, 0.3373], ["Sr", "2i", 0.2402, 0.251, 0.9976], ["Sr", "2i", 0.4127, 0.7704, 0.349], ["Si", "2i", 0.0445, 0.0179, 0.7044], ["Si", "2i", 0.2691, 0.7698, 0.9786], ["Si", "2i", 0.3849, 0.6636, 0.7071], ["O", "2i", 0.0318, 0.7413, 0.3943], ["O", "2i", 0.1335, 0.6034, 0.0554], ["O", "2i", 0.1363, 0.1009, 0.2611], ["O", "2i", 0.1373, 0.9937, 0.862], ["O", "2i", 0.2342, 0.8939, 0.622], ["O", "2i", 0.2731, 0.4756, 0.7377], ["O", "2i", 0.3822, 0.8371, 0.0824], ["O", "2i", 0.4254, 0.3718, 0.4004], ["O", "2i", 0.4403, 0.6866, 0.8612]], "relaxed_in": "r²SCAN", "starting_structure": "a calculated one from the Materials Project"}, "values": {"host_band_gap_eV": 6.19, "stable_charges": [0, -1], "further_charges_may_be_stable": true, "transition_levels": [{"charges": "0/-1", "above_valence_band_eV": 1.61, "below_conduction_band_eV": 4.58, "kind": "hole localised at the defect"}], "formation_energy_with_fermi_level_at_valence_band_top_eV": {"0": 1.97, "-1": 3.58}, "formation_energy_with_fermi_level_in_mid_gap_eV": 0.48, "growth_for_these_energies": {"favours_the_defect": "most", "chemical_potentials_from_elements_at_0_K_eV": {"Li": -3.11, "Sr": -6.08}, "in_equilibrium_with": ["O₂ gas at 1000 K and 1 bar", "solid Li₂Si₂O₅ from the Materials Project"]}, "unpaired_electrons": {"0": 1, "-1": 0}, "capture_of_a_carrier": {"charge_before": 0, "captures": "electron", "zero_phonon_line_eV": 4.58, "relaxation_energy_eV": 1.3, "mean_phonon_energy_meV": 71, "huang_rhys_factor": 18.4, "classical_barrier_to_nonradiative_capture_eV": 2.06, "emission_peak_if_radiative_eV": 3.28, "emission_width_at_300_K_eV": 0.76}}, "ground_state": {"method": "r²SCAN", "program": "our DFT code", "energy_above_hull_meV_per_atom": 16, "magnetic_order": "none"}, "notes_on_the_results": {"notes": ["Charges from +1 to −1 were calculated, in a supercell of 90 atoms whose images lie 11.0 Å apart. There, at one mean-value k-point, away from Γ, VASP relaxed ten defect structures with PBEsol, and then, with r²SCAN, the best at each charge that the defect held. A relaxation stops, often at its first step in the second functional, once it is predicted to gain under 4 meV more in the first or 8 meV in the second, and that gain is counted. One that runs out of steps may have up to 50 meV left. The size correction (after Kumagai and Oba) uses a static permittivity of 7.7 to 8.3 by axis. Of three sites it is on the one that is lowest at a charge of −1, by 0.40 and 0.41 eV in PBEsol. Its other charges were started only there, and on another site its levels may differ.", "Aligned by the mean electrostatic potential, HSE06's valence-band top lies 0.81 eV below r²SCAN's, and its conduction-band bottom 0.23 eV above r²SCAN's, whose gap is 5.15 eV with the supercell's settings. Unless it is said below, a deep level stays put while those edges move, so its depth changes by that edge's shift.", "At the level (0/−1) the hole is localised on a pair of O that were 2.64 Å apart. Its energy is taken from the orbital that it empties, in the distorted cell with that orbital filled, since r²SCAN would spread it out, and moves with the valence-band top from r²SCAN to HSE06. It isn't known whether the defect can turn positive, since no starting structure put a second hole into the first one's distortion.", "At a charge of −1, it has 4 O at 1.97 to 2.63 Å, where Sr had 6 O at 2.49 to 2.68 Å (of which 2 O are now 2.92 to 3.32 Å away), and lies 0.9 Å off the site. At a charge of 0 the defect has the localised hole. It is shared by two O, which close from 2.64 to 2.43 Å and hold 65% and 29% of its orbital. Farther out, one Li at 2.92 Å moves most, by 0.34 Å.", "At a charge of 0 the defect can capture an electron from the conduction-band bottom, which frees 4.58 eV. The atoms then move, by 2.3 amu^½ Å in mass-weighted distance, and give 1.30 eV to phonons, so the emission peaks at 3.28 eV. Of that relaxation, 0.41 eV is the correction for the cell's size, mostly for the ions' polarisation beyond it. The motion and its forces are only those within the cell. By the forces that set off that motion, the phonons' mean energy is 71 meV, and so the Huang–Rhys factor is 18. That makes the band 0.72 eV wide at half its height in the cold, and 0.76 eV at 300 K. The two states' parabolas cross 2.1 eV up, which is the classical barrier to capture without light. Any error in HSE06's gap passes into these energies. Stiff modes rule the phonons' mean energy, so the Huang–Rhys factor is a lower bound. In our tests in GaN, this method's emission peaks were 0.15 to 0.9 eV too low.", "By this method a hole also traps itself in the perfect crystal, by 0.95 eV, so no more than the rest of its depth binds it to the defect.", "O₂ is taken as no richer than at 1000 K and 1 bar, and all else is at 0 K. With the Fermi level less than 2.61 eV below the conduction-band bottom its energy is below zero, so it would form until it had pushed the Fermi level back.", "Only the nearest neighbours are listed, so longer bonds may be left out. HSE06 often makes so wide a gap too narrow, by a few tenths of an eV or, in the widest, by over 2 eV, so levels may lie further from one edge or both than is given, and one just inside the true gap may be missed. The edges' error also passes into the formation energies of charged states, and of those with a shallow or localised carrier.", "The remaining notes are on the crystal's structure and ground state.", "The crystal lies 16 meV per atom above another structure of this formula, a measured one (COD 2006166) in space group C2/c."]}, "run_times": {"this_property": ["Our DFT code, r²SCAN single point (30 atoms, 24 k-points): 8 s on 16 vCPUs (AMD EPYC).", "Our DFT code, HSE06 single point with band energies (30 atoms, 18 k-points, bands at 3 k-points): 2.3 min on 16 vCPUs (AMD EPYC).", "Our DFT code, r²SCAN single point with band energies (30 atoms, 60 k-points, bands at 4 k-points): 12 s on 16 vCPUs (AMD EPYC).", "Our DFT code, r²SCAN DFPT Γ-point phonons, permittivity and Born charges with their ground state (30 atoms, 24 k-points, further k-points of its own for the field's response): 94 s on 16 vCPUs (AMD EPYC).", "pydefect, finite-size charge corrections, 20 runs: 2 to 3 s each on 4 vCPUs (AMD EPYC), summing to 45 s.", "Its runs, timed or not, include those on the perfect crystal, and any on an element, but not those behind its hull of competing phases."]}}